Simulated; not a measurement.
{"material": "Pb(111) on Hf-ended SrHfO₃(010) (orthorhombic perovskite structure)", "family": "metal films on oxides and halides", "design": {"metal": "Pb(111)", "substrate": "SrHfO3(010):Hf"}, "interface": "Pb(111) on Hf-ended SrHfO₃(010) (orthorhombic perovskite structure)", "metal_structure": "fcc", "model": "A clean film on a clean face, at 0 K. It is strained to a common cell with at least six of its atoms to a layer, and never to a smaller one or a multiple of that, even where the two lattices match, so it usually meets the face at many different sites. The work of adhesion is the work to part them, or twice the metal's surface energy if that is less. The contact angle follows from it by the Young–Dupré equation.", "method": "r²SCAN+rVV10 with PAW at 450 eV, in the DFT code. The learned potential PET-MAD searched for the face's reconstruction and the film's placing, and DFT relaxed the lowest that it found, with the ceramic's lower half held and the film's outer layers rigid. There is no dipole correction. Each material's crystal and surface energy, and an insulator's band edges, were calculated once beforehand, and aren't among this design's timed runs.", "check_against_measurements": {"summary": "The work of adhesion was compared with published wetting, mostly read at second hand (Harding 1970, Ogino 1973, Li 1992, Gladkikh 2015, and others). Nearly all is of liquid drops, whose works were divided by 0.78, the median ratio of the liquids' measured tensions to the calculated surface energies. On 46 pairs, changes were 0.73 J/m² off, against 0.84 for predicting none, but changes of substrate alone were no better than predicting none, and Fe, Co and Ni on silica came out about 1 J/m² too low. So the least change is supported only for a change of metal. A single contact angle, fitted to all pairs, does better, at 0.60. Pairs that reacted in the laboratory were left out, though some are allowed here, such as Ti on MgO. The angle was not scored, and the height and the barrier are unchecked. Three pairs that were found later, on Y₂O₃ and BaTiO₃, were missed by 0.4 to 0.6 J/m², and leave those figures nearly as they are. Only 16 of the listed crystals were compared, so the rest are unchecked, as are films of Sb, Bi and compounds.", "properties": {"work of adhesion": {"bar": "missed, with an error in a change of 0.73 J/m² where at most 0.45 was allowed, and 73% of signs right where 80% were needed", "least_change_taken_as_resolved": "0.8 J/m²"}}, "failed": {"a work of adhesion's change between two substrates": "an error in a change of 0.68 J/m², against a bar of 0.45 and 0.60 for predicting no change"}}, "known_limit": "The work to part is the strained film's, while the metal's surface energy is the unstrained one. The contact angle, the cap on the work of adhesion and any interface energy therefore mix the two, and may be biased where the strain changes the film's area by over 5%, as it does in this cell. The size of that bias wasn't calculated.", "warnings": ["This face's ending names its highest atoms, or an ionic crystal's highest cation, which needn't make up its whole outer plane."], "work_of_adhesion_J_per_m2": 0.61, "work_to_part_J_per_m2": 0.61, "work_to_part_before_sides_relax_J_per_m2": 0.69, "work_to_part_by_PET_MAD_J_per_m2": 0.29, "given_back_as_sides_relax_J_per_m2": {"film": 0.03, "ceramic": 0.05}, "contact_angle_degrees": 72, "metal_surface_energy_J_per_m2": 0.47, "ceramic_surface_energy_mean_of_both_faces_J_per_m2": 1.52, "first_layer_above_highest_ceramic_atom_angstrom": 2.68, "first_layer_to_nearest_ceramic_atom": {"Pb–Sr": {"least_angstrom": 4.96, "mean_angstrom": 5.24, "film_atoms": 10, "film_atoms_near_the_least": 5, "near_means_within_angstrom": 0.35}, "Pb–O": {"least_angstrom": 2.51, "mean_angstrom": 3.2, "film_atoms": 10, "film_atoms_near_the_least": 2, "near_means_within_angstrom": 0.35}, "Pb–Hf": {"least_angstrom": 3.42, "mean_angstrom": 3.56, "film_atoms": 10, "film_atoms_near_the_least": 10, "near_means_within_angstrom": 0.35}}, "in_the_top_angstrom_of_a_cell_of_the_bare_face": "4 O and 2 Hf", "area_angstrom2": 99.8, "film_principal_strains": [-0.0145, -0.0472], "angle_as_laid_between_film_shortest_in_plane_bond_and_face_shortest_repeat_degrees": 0.0, "k_mesh": [5, 2, 1], "electron_barrier_with_HSE06_edges_eV": 2.47, "ceramic_HSE06_gap_on_its_mesh_eV": 5.88, "barrier_range_over_the_middle_atoms_eV": 0.41, "barrier_definition": "The bulk's HSE06 conduction edge, lined up on the electrostatic potential at the slab's middle atoms, less the slab's r²SCAN+rVV10 Fermi level. The range is the span of those atoms' line-ups. That span is between single sites of a thin, relaxed slab, and isn't the mean's error. In 173 test designs the innermost atoms alone moved the mean by at most about 0.25 eV.", "bulk_HSE06_and_r2SCAN_edges_seconds_on_16_CPUs": 79, "crystals": ["SrHfO₃ is indexed in Pnma, with a = 5.781 Å, b = 8.139 Å, c = 5.754 Å, as DFT relaxed it. It started from the Materials Project's entry mp-3378, which PET-MAD relaxed first."], "structure_relaxed_by_PET_MAD": {"cell_angstrom": [[0.0, 5.781, 0.0], [-17.261, 0.0, 0.0], [0.0, 0.0, 29.184]], "elements": ["Sr", "Sr", "Sr", "Sr", "Sr", "Sr", "O", "O", "O", "O", "O", "O", "O", "O", "O", "O", "O", "O", "Hf", "Hf", "Hf", "Hf", "Hf", "Hf", "O", "O", "O", "O", "O", "O", "Sr", "Sr", "Sr", "Sr", "Sr", "Sr", "O", "O", "O", "O", "O", "O", "O", "O", "O", "O", "O", "O", "Hf", "Hf", "Hf", "Hf", "Hf", "Hf", "O", "O", "O", "O", "O", "O", "Pb", "Pb", "Pb", "Pb", "Pb", "Pb", "Pb", "Pb", "Pb", "Pb", "Pb", "Pb", "Pb", "Pb", "Pb", "Pb", "Pb", "Pb", "Pb", "Pb", "Pb", "Pb", "Pb", "Pb", "Pb", "Pb", "Pb", "Pb", "Pb", "Pb", "Pb", "Pb", "Pb", "Pb", "Pb", "Pb", "Pb", "Pb", "Pb", "Pb"], "positions_angstrom": [[-11.607, 5.559, 5.641], [-5.853, 5.559, 5.641], [-0.099, 5.559, 5.641], [-8.531, 2.668, 5.642], [-2.777, 2.668, 5.642], [-14.285, 2.668, 5.642], [-6.136, 3.041, 5.5], [-0.382, 3.041, 5.5], [-11.89, 3.041, 5.5], [-8.248, 0.15, 5.5], [-2.494, 0.15, 5.5], [-14.002, 0.15, 5.5], [-9.842, 4.096, 7.228], [-4.088, 4.096, 7.228], [-15.596, 4.096, 7.228], [-10.296, 1.206, 7.228], [-4.542, 1.206, 7.228], [-16.049, 1.206, 7.228], [-8.638, 5.756, 7.483], [-2.884, 5.756, 7.483], [-14.391, 5.756, 7.483], [-11.5, 2.865, 7.483], [-5.747, 2.865, 7.483], [-17.254, 2.865, 7.483], [-7.004, 4.524, 7.822], [-1.251, 4.524, 7.822], [-12.758, 4.524, 7.822], [-7.38, 1.633, 7.822], [-1.626, 1.633, 7.822], [-13.134, 1.633, 7.822], [-8.587, 2.946, 9.687], [-2.833, 2.966, 9.672], [-14.345, 2.948, 9.66], [-5.809, 0.074, 9.674], [-0.044, 0.074, 9.664], [-11.53, 0.052, 9.679], [-8.992, 5.847, 9.586], [-3.267, 5.863, 9.577], [-14.787, 5.636, 9.577], [-11.113, 2.762, 9.571], [-5.364, 2.779, 9.59], [-16.877, 2.99, 9.578], [-7.202, 1.474, 11.306], [-1.455, 1.518, 11.27], [-12.959, 1.438, 11.256], [-7.175, 4.365, 11.292], [-1.411, 4.408, 11.271], [-12.944, 4.33, 11.268], [-11.482, 2.906, 11.51], [-5.721, 2.922, 11.534], [-17.23, 2.921, 11.527], [-8.668, 0.021, 11.544], [-2.902, 0.031, 11.521], [-14.416, 0.024, 11.514], [-10.108, 1.424, 11.964], [-4.293, 1.488, 12.001], [-15.831, 1.458, 11.611], [-10.055, 4.32, 11.628], [-4.305, 4.363, 11.666], [-15.815, 4.351, 12.036], [-2.004, 4.631, 14.824], [-0.275, 1.704, 14.85], [-5.436, 4.616, 14.807], [-3.788, 1.747, 14.49], [-8.907, 4.506, 14.846], [-7.159, 1.678, 14.842], [-12.367, 4.508, 14.788], [-10.55, 1.569, 14.581], [-15.816, 4.544, 14.527], [-14.066, 1.636, 14.796], [-1.995, 0.975, 17.653], [-0.251, 3.867, 17.727], [-5.433, 0.974, 17.722], [-3.716, 3.866, 17.644], [-8.901, 0.948, 17.73], [-7.158, 3.856, 17.68], [-12.355, 0.96, 17.657], [-10.629, 3.838, 17.649], [-15.788, 0.973, 17.64], [-14.064, 3.863, 17.716], [-1.983, 3.218, 20.824], [-0.257, 0.328, 20.824], [-5.436, 3.218, 20.824], [-3.709, 0.328, 20.824], [-8.888, 3.218, 20.824], [-7.162, 0.328, 20.824], [-12.34, 3.218, 20.824], [-10.614, 0.328, 20.824], [-15.792, 3.218, 20.824], [-14.066, 0.328, 20.824], [-1.983, 5.146, 23.684], [-0.257, 2.255, 23.684], [-5.436, 5.146, 23.684], [-3.709, 2.255, 23.684], [-8.888, 5.146, 23.684], [-7.162, 2.255, 23.684], [-12.34, 5.146, 23.684], [-10.614, 2.255, 23.684], [-15.792, 5.146, 23.684], [-14.066, 2.255, 23.684]]}, "structure_relaxed_by_DFT": {"cell_angstrom": [[0.0, 5.781, 0.0], [-17.261, 0.0, 0.0], [0.0, 0.0, 29.184]], "elements": ["Sr", "Sr", "Sr", "Sr", "Sr", "Sr", "O", "O", "O", "O", "O", "O", "O", "O", "O", "O", "O", "O", "Hf", "Hf", "Hf", "Hf", "Hf", "Hf", "O", "O", "O", "O", "O", "O", "Sr", "Sr", "Sr", "Sr", "Sr", "Sr", "O", "O", "O", "O", "O", "O", "O", "O", "O", "O", "O", "O", "Hf", "Hf", "Hf", "Hf", "Hf", "Hf", "O", "O", "O", "O", "O", "O", "Pb", "Pb", "Pb", "Pb", "Pb", "Pb", "Pb", "Pb", "Pb", "Pb", "Pb", "Pb", "Pb", "Pb", "Pb", "Pb", "Pb", "Pb", "Pb", "Pb", "Pb", "Pb", "Pb", "Pb", "Pb", "Pb", "Pb", "Pb", "Pb", "Pb", "Pb", "Pb", "Pb", "Pb", "Pb", "Pb", "Pb", "Pb", "Pb", "Pb"], "positions_angstrom": [[-11.607, 5.559, 5.641], [-5.853, 5.559, 5.641], [-0.099, 5.559, 5.641], [-8.531, 2.668, 5.642], [-2.777, 2.668, 5.642], [-14.285, 2.668, 5.642], [-6.136, 3.041, 5.5], [-0.382, 3.041, 5.5], [-11.89, 3.041, 5.5], [-8.248, 0.15, 5.5], [-2.494, 0.15, 5.5], [-14.002, 0.15, 5.5], [-9.842, 4.096, 7.228], [-4.088, 4.096, 7.228], [-15.596, 4.096, 7.228], [-10.296, 1.206, 7.228], [-4.542, 1.206, 7.228], [-16.049, 1.206, 7.228], [-8.638, 5.756, 7.483], [-2.884, 5.756, 7.483], [-14.391, 5.756, 7.483], [-11.5, 2.865, 7.483], [-5.747, 2.865, 7.483], [-17.254, 2.865, 7.483], [-7.004, 4.524, 7.822], [-1.251, 4.524, 7.822], [-12.758, 4.524, 7.822], [-7.38, 1.633, 7.822], [-1.626, 1.633, 7.822], [-13.134, 1.633, 7.822], [-8.604, 2.937, 9.69], [-2.834, 2.956, 9.669], [-14.342, 2.954, 9.659], [-5.806, 0.066, 9.664], [-0.04, 0.07, 9.666], [-11.522, 0.056, 9.682], [-8.984, 5.834, 9.572], [-3.26, 5.863, 9.575], [-14.78, 5.672, 9.573], [-11.138, 2.826, 9.567], [-5.361, 2.804, 9.583], [-16.884, 2.991, 9.574], [-7.172, 1.467, 11.305], [-1.436, 1.507, 11.27], [-12.951, 1.46, 11.266], [-7.19, 4.357, 11.274], [-1.436, 4.396, 11.277], [-12.956, 4.35, 11.284], [-11.478, 2.921, 11.515], [-5.731, 2.938, 11.524], [-17.232, 2.925, 11.522], [-8.661, 0.031, 11.529], [-2.896, 0.036, 11.518], [-14.403, 0.042, 11.507], [-10.068, 1.47, 11.832], [-4.247, 1.551, 11.958], [-15.803, 1.5, 11.62], [-10.076, 4.362, 11.652], [-4.352, 4.424, 11.673], [-15.846, 4.401, 11.976], [-2.001, 4.72, 14.747], [-0.298, 1.787, 14.77], [-5.436, 4.765, 14.68], [-3.777, 1.859, 14.41], [-8.922, 4.654, 14.739], [-7.173, 1.83, 14.706], [-12.387, 4.707, 14.677], [-10.589, 1.751, 14.636], [-15.854, 4.669, 14.474], [-14.101, 1.824, 14.678], [-1.979, 1.016, 17.499], [-0.279, 3.907, 17.546], [-5.435, 1.032, 17.54], [-3.742, 3.916, 17.512], [-8.92, 0.989, 17.511], [-7.154, 3.892, 17.452], [-12.386, 1.014, 17.442], [-10.615, 3.877, 17.493], [-15.789, 1.026, 17.511], [-14.053, 3.925, 17.526], [-1.988, 3.105, 20.561], [-0.262, 0.214, 20.561], [-5.44, 3.105, 20.561], [-3.714, 0.214, 20.561], [-8.893, 3.105, 20.561], [-7.166, 0.214, 20.561], [-12.345, 3.105, 20.561], [-10.619, 0.214, 20.561], [-15.797, 3.105, 20.561], [-14.071, 0.214, 20.561], [-1.988, 5.032, 23.421], [-0.262, 2.142, 23.421], [-5.44, 5.032, 23.421], [-3.714, 2.142, 23.421], [-8.893, 5.032, 23.421], [-7.167, 2.142, 23.421], [-12.345, 5.032, 23.421], [-10.619, 2.142, 23.421], [-15.797, 5.032, 23.421], [-14.071, 2.142, 23.421]]}, "run_times": ["search of a film's placings with PET-MAD (100 atoms): 98 s on 16 vCPUs (AMD EPYC).", "r²SCAN+rVV10 relaxation of a slab, 5 runs (40 to 100 atoms): 73 to 522 s each on 16 vCPUs (AMD EPYC, Intel Xeon).", "r²SCAN+rVV10 levels of a slab (100 atoms): 116 s on 16 vCPUs (AMD EPYC)."]}